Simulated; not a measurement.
{"formula": "Ba2In2Se5", "space_group": "Pbca", "property": "relaxed structure and ground state", "method": {"name": "vdW-DF3-opt2", "program": "VASP 6.6.1", "in_general": "The crystal is relaxed with density functional theory in VASP, a plane-wave PAW code, using vdW-DF3-opt2, a nonlocal van der Waals functional, with spin. DFT starts from a learned potential's guess (PET-MAD or PET-OMat) where that lies near the starting structure, and from the starting structure too where the guess goes far. A few collinear magnetic orders are tried wherever a moment survives, and the relaxation keeps the starting symmetry unless such an order lowers it. All this is at 0 K, for perfectly ordered crystals, without zero-point energy, spin–orbit coupling or a Hubbard U. VASP gives the energies, forces and stresses, and our own optimiser moves the atoms and the cell, with the stress corrected for the finite cutoff."}, "structure": {"cell": {"a": 12.257, "b": 13.632, "c": 13.154}, "sites": [["Ba", "8c", 0.006, 0.1907, 0.032], ["Ba", "8c", 0.2493, 0.6894, 0.7456], ["In", "8c", 0.0607, 0.5529, 0.1907], ["In", "8c", 0.2308, 0.0281, 0.4653], ["Se", "8c", 0.0016, 0.7304, 0.2149], ["Se", "8c", 0.0682, 0.576, 0.8957], ["Se", "8c", 0.0862, 0.0265, 0.8745], ["Se", "8c", 0.2289, 0.044, 0.1482], ["Se", "8c", 0.2434, 0.215, 0.4889]], "relaxed_in": "vdW-DF3-opt2", "starting_structure": "a measured one from the Crystallography Open Database", "before_relaxation": {"space_group": "Pbca", "cell": {"a": 12.225, "b": 13.657, "c": 13.182}, "sites": [["Ba", "8c", 0.0049, 0.1926, 0.0299], ["Ba", "8c", 0.2496, 0.6904, 0.744], ["In", "8c", 0.0602, 0.5511, 0.1957], ["In", "8c", 0.2281, 0.0267, 0.4651], ["Se", "8c", 0.0022, 0.7264, 0.2174], ["Se", "8c", 0.0675, 0.5734, 0.8928], ["Se", "8c", 0.0906, 0.0261, 0.876], ["Se", "8c", 0.2334, 0.0431, 0.1449], ["Se", "8c", 0.2403, 0.2113, 0.4874]]}}, "values": {"volume_Å3_per_atom": 30.52, "density_g_per_cm3": 5.43, "formation_energy_eV_per_atom": -1.285, "band_gap_eV": 1.28, "least_direct_gap_eV": 1.28, "magnetic_order": "none"}, "measured": ["Measured at an unlisted temperature: a = 12.225 Å, b = 13.657 Å and c = 13.182 Å (Eisenmann and Hofmann, Zeitschrift für anorganische und allgemeine Chemie 580, 151, 1990; COD 1539701). The relaxed volume is 0.1% smaller. In the measured cell, the relaxed fractional coordinates put every atom within 0.08 Å of its measured place."], "notes_on_the_results": {"notes": ["Relaxed Ba₂In₂Se₅: space group Pbca, 72 atoms in the primitive cell, 30.52 Å³ per atom, 5.43 g/cm³", "Neighbours: Ba1 has 8 Se at 3.20 to 3.72 Å. Ba2 has 8 Se at 3.25 to 3.86 Å [1 more Se at 4.59 Å]. In1 and In2 have 4 Se at 2.55 to 2.67 Å [InSe₄, with angles of 93 to 129°]. Se1 and Se5 have 1 In at 2.55 to 2.57 Å and 4 Ba at 3.23 to 3.46 Å. Se2 has 2 In at 2.61 and 2.62 Å (104° apart) and 2 Ba at 3.35 and 3.44 Å. Se3 has 2 In at 2.65 and 2.67 Å (113° apart) and 3 Ba (1 at 3.20, 1 at 3.40 and 1 at 3.44 Å). Se4 has 2 In at 2.64 and 2.65 Å (92° apart) and 3 Ba (1 at 3.44, 1 at 3.72 and 1 at 3.86 Å). The shortest In–In distance is 3.79 Å.", "Formation energy: −1.285 eV per atom, from bcc Ba (space group Im-3m), tetragonal In (space group I4/mmm) and trigonal Se (space group P3_121).", "Magnetism: no moments survive from a start with parallel spins.", "Band gap (vdW-DF3-opt2): 1.28 eV, direct, at Γ."]}, "run_times": {"this_calculation": ["The learned potential PET-MAD, first guess at the structure, which DFT may not use (72 atoms): 16 s on 4 vCPUs (Intel Xeon).", "VASP, vdW-DF3-opt2 single point, 2 runs (72 atoms): 26 min (2 k-points, spin-polarised, light settings) and 72 min (3×3×3 k-mesh) on 32 vCPUs.", "The learned potential PET-OMat, finite-difference Hessian to precondition DFT's relaxation (72 atoms): 18 s on 4 vCPUs (Intel Xeon).", "VASP, vdW-DF3-opt2 relaxation (72 atoms, 2 k-points, 5 steps): 69 min on 32 vCPUs (AMD EPYC).", "VASP, vdW-DF3-opt2 single point with band energies (72 atoms, 4 k-points, bands at 47 k-points): 3.6 h on 32 vCPUs (AMD EPYC).", "Together these used 203 vCPU-hours."]}}